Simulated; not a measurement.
{"formula": "Sr2Co2CP2", "space_group": "C2/m", "property": "plasma frequency and Fermi velocity", "method": {"name": "r²SCAN", "program": "The DFT code and BoltzTraP2 26.3.1", "known_error": "In our tests on 28 metals, its plasma frequencies missed the measured ones by 13% in the median and were mostly too high, most of all in the magnets Fe and FeSn, at 1.7 and 2.6 times the measured."}, "notes": ["BoltzTraP2 interpolated the bands from 3588 irreducible k-points. The sums over the Fermi surface are at 300 K, without spin–orbit coupling, averaged over magnetic domains. The plasma frequency is Drude's, unscreened. All electrons are taken to have one mean free path λ, which isn't calculated. Correlations that make electrons heavier are left out.", "These are the figures of the magnetic order that is given, and can change much with that order.", "The remaining notes are on the crystal's structure and ground state.", "r²SCAN puts the magnetic metals Cr, Fe and Co too low in energy beside many of their compounds, so one that has been made can seem unstable, most of all where that element is among its competing phases.", "r²SCAN can give a metal moments that are too large, or that the real one lacks, and can choose the wrong order."], "caution": "The crystal's structure or ground state is in some doubt; see the notes after the results.", "structure": {"cell": {"a": 10.843, "b": 3.873, "c": 7.032, "beta": 124.28}, "sites": [["Sr", "4i", 0.4416, 0, 0.6813], ["Co", "4i", 0.1811, 0, 0.0666], ["C", "2a", 0, 0, 0], ["P", "4i", 0.1988, 0, 0.7627]], "relaxed_in": "r²SCAN", "starting_structure": "a calculated one from the Alexandria database"}, "values": {"plasma_frequency_eV": 2.41, "rms_fermi_velocity_1e5_m_per_s": 3.03, "resistivity_times_mean_free_path_1e-16_ohm_m2": 28.1, "lowest_plasma_frequency_eV": 1.63, "highest_plasma_frequency_eV": 2.85, "resistivity_times_mean_free_path_along_best_axis_1e-16_ohm_m2": 20.4, "resistivity_times_mean_free_path_along_worst_axis_1e-16_ohm_m2": 56.1}, "ground_state": {"method": "r²SCAN", "program": "dft", "energy_above_hull_meV_per_atom": 136, "magnetic_order": "antiferromagnetic"}, "notes_on_the_results": {"notes": ["The plasma frequency is 2.85 eV at 8° from the normal to the bc plane, 2.58 along b and 1.63 at 8° from c, with a root mean square of 2.41. On their own k-mesh, these sums have 0.42 states per eV and atom at the Fermi level.", "The resistivity times λ is 20.4 × 10⁻¹⁶ Ω m² at 12° from the normal to the bc plane, 25.1 along b and 56.1 at 12° from c, with a harmonic mean of 28.1.", "The remaining notes are on the crystal's structure and ground state.", "In its magnetic order, a distortion strains the crystal by up to 0.3% and shifts atoms by up to 0.01 Å, which is averaged out in the structure that is given."]}, "run_times": {"this_property": ["r²SCAN single point with band energies, 13 runs (14 atoms, 576 k-points, spin-polarised): from 42 s (bands at 170 k-points) to 2.2 min (bands at 598 k-points) on 16 vCPUs, summing to 17 min.", "BoltzTraP2, band interpolation and Boltzmann transport, 3 runs (14 atoms): from 3 s (14 bands, 170 irreducible k-points) to 7 s (14 bands, 1,262 irreducible k-points) on 4 vCPUs (AMD EPYC), summing to 14 s.", "BoltzTraP2, band interpolation and Boltzmann transport (14 atoms, 14 bands, 3,588 irreducible k-points): 37 s on 32 vCPUs (AMD EPYC).", "Together these used 4.8 vCPU-hours."]}}